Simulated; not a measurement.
{"formula": "Rb2Ca2US6", "space_group": "C2/m", "property": "relaxed structure and formation energy", "method": {"name": "r²SCAN+rVV10", "program": "dft", "known_error": "On compounds of Pa to Cm in our tests, with or without rVV10, it missed over 50 measured formation enthalpies by 0.07 to 0.08 eV per atom and 147 volumes by 2.2% on average. Its competing phases and elements may have used any of our builds. Put on one zero, their energies agreed within 0.13 meV per atom in nine of ten, but about one magnetic run in fifty ended in another state."}, "notes": ["A learned potential took the relaxation's first steps, and DFT finished it. No distortion of lower symmetry was looked for, except any that an order of spins or orbitals brings, so the crystal may be unstable against one.", "The values with spin–orbit coupling rest on a further run, with no atom moved. All the others leave it out. With Pa to Cm we haven't tested the coupling's effect on the formation energy against measurement, and it can differ much between functionals and between programs.", "The hull is built from a list of measured and predicted phases of these elements, in the same method. Most of those were relaxed by a learned potential and then loosely by DFT, which in a few left the potential's cell as it was.", "In our tests the cohesive energies of Th to Cm missed by up to 1 eV per atom.", "A label such as S1 counts that element's sites, in the structure's order.", "The formation energy is relative to bcc Rb, fcc Ca, α-U and orthorhombic S₈.", "Our list of phases has no other structure of this formula, so none was compared.", "Uranium has no stable isotope, so this crystal is radioactive.", "The gap in r²SCAN+rVV10 is typically 20 to 30% too narrow, by our tests.", "With spin–orbit coupling a gap in r²SCAN+rVV10 is usually too narrow, so it needn't be nearer the real one than the gap without."], "structure": {"cell": {"a": 6.992, "b": 11.95, "c": 8.062, "beta": 107.68}, "sites": [["Rb", "4g", 0, 0.1753, 0], ["Ca", "4h", 0, 0.3343, 0.5], ["U", "2c", 0, 0, 0.5], ["S", "4i", 0.2361, 0, 0.3111], ["S", "8j", 0.2188, 0.1529, 0.6895]], "relaxed_in": "r²SCAN+rVV10", "before_relaxation": {"source": "a calculated one from the Alexandria database", "space_group": "C2/m", "cell": {"a": 7.078, "b": 12.06, "c": 8.176, "beta": 107.53}, "sites": [["Rb", "4g", 0, 0.1737, 0], ["Ca", "4h", 0, 0.3343, 0.5], ["U", "2c", 0, 0, 0.5], ["S", "4i", 0.236, 0, 0.3141], ["S", "8j", 0.2164, 0.1526, 0.6867]]}}, "values": {"formation_energy_eV_per_atom": -1.831, "energy_above_hull_meV_per_atom": 45, "cohesive_energy_eV_per_atom": 4.61, "band_gap_eV": 1.31, "gap_is_direct": true, "least_direct_gap_eV": 1.31, "density_g_per_cm3": 3.53, "volume_Å3_per_atom": 29.17, "magnetic_order": "none", "formation_energy_with_spin_orbit_eV_per_atom": -1.849, "band_gap_with_spin_orbit_eV": 1.16, "least_direct_gap_with_spin_orbit_eV": 1.18, "dimensions_of_bonding": 3, "is_polar": false, "nearest_neighbours_Å": {"U–S": 2.56, "Ca–S": 2.82, "Rb–S": 3.3}, "neighbours": {"Rb": "6 S (2 at 3.30, 2 at 3.32 and 2 at 3.37 Å)", "Ca": "6 S (4 at 2.82 and 2 at 2.84 Å) [CaS₆ octahedron, angles 79 to 97°]", "U": "6 S (2 at 2.56 and 4 at 2.57 Å) [US₆ octahedron]", "S1": "1 U at 2.56 Å, 2 Ca at 2.82 Å and 2 Rb at 3.30 Å", "S2": "1 U at 2.57 Å, 2 Ca at 2.82 and 2.84 Å and 2 Rb at 3.32 and 3.37 Å"}, "shortest_distances_of_other_pairs_Å": {"Rb–Rb": 3.93, "Ca–Ca": 3.96, "Ca–U": 4.0}, "lowest_mixture_of_other_formulas": [{"formula": "Rb3Ca2US6", "space_group": "C2/m", "share_of_atoms": 0.409, "formation_energy_eV_per_atom": -1.928, "structure_is_from": "Alexandria"}, {"formula": "RbUS3", "space_group": "Pm-3m", "share_of_atoms": 0.284, "formation_energy_eV_per_atom": -1.635, "structure_is_from": "Alexandria"}, {"formula": "CaS", "space_group": "Fm-3m", "share_of_atoms": 0.227, "formation_energy_eV_per_atom": -2.485, "structure_is_from": "the Materials Project"}, {"formula": "Rb2S5", "space_group": "P2_12_12_1", "share_of_atoms": 0.08, "formation_energy_eV_per_atom": -0.74, "structure_is_from": "the Materials Project"}], "energy_above_that_mixture_meV_per_atom": 45}, "notes_on_the_results": {"notes": ["Through its 6 S, Ca shares edges with 3 Ca and 3 U. Through its 6 S, U shares edges with 6 Ca. That count leaves out Rb.", "No moments survive from a start with parallel spins.", "The band gap is direct, at the zone-boundary point k = (0, 1, 0). The conduction bands are as low at the zone-boundary point k = (0.5, 0.5, −0.5), to within 0.01 eV. Here k is in the reciprocal axes of the conventional cell."]}, "run_times": {"relaxation_and_ground_state": ["The learned potential PET-OMat, first guess at the structure, which DFT may not use (11 atoms): 8 s on 4 vCPUs (Intel Xeon).", "r²SCAN+rVV10 single point, 2 runs (11 atoms): 7 s (3×3×3 k-mesh) and 21 s (30 k-points, spin-polarised) on 4 vCPUs.", "r²SCAN+rVV10 single point (11 atoms, 135 k-points): 12 s on 16 vCPUs (Intel Xeon).", "r²SCAN+rVV10 relaxation (11 atoms, 30 k-points, 6 steps): 26 s on 16 vCPUs (Intel Xeon).", "r²SCAN+rVV10 single point with band energies, 2 runs (11 atoms, 30 k-points): 7 s (bands at 45 k-points) and 10 s (bands at 78 k-points) on 16 vCPUs.", "r²SCAN+rVV10+SOC single point with band energies, 2 runs (11 atoms, 3×3×3 k-mesh): 8 s (with a search for the band edges over many further k-points) and 15 s (bands at 10 k-points) on 16 vCPUs.", "Together these used 23 vCPU-minutes."]}}